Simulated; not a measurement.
{"formula": "Mg6In3Al", "space_group": "P-3m1", "property": "optical response and colour of a metal", "method": {"name": "r²SCAN", "program": "dft", "known_error": "In our tests on 21 metals, its reflectance near 633 nm missed the measured one by 4 percentage points in the median, but by 19 to 28 in copper, TiN and AuAl₂, and in an earlier test by 38 in VN."}, "notes": ["The spectrum is that of independent particles, without local fields or spin–orbit coupling. The free electrons' damping isn't calculated, but taken as 0.1 eV. The transitions between bands are smeared by 0.1 eV, and their lifetimes, which would smooth peaks and dips, are left out.", "A reflectance is a flat surface's at normal incidence, and the colour is that of its mirror reflection in daylight. They and ε are means over polarisations. The film is free-standing and has that mean ε, and the sunlight is AM1.5G. The sphere is far smaller than the wavelength, and a value for a range is a mean over photon energy.", "The lowest plasmon is taken as the first energy at which ε₁ rises through zero with an ε₂ under 2, or under 5 if that zero is sharp. The strongest peak of energy loss can lie far higher. Over 8 eV ε₁ often grazes zero, so the plasmon can be many eV wide, and another zero could have counted. Its energy hasn't been tested against measurement."], "structure": {"cell": {"a": 3.255, "c": 24.568}, "sites": [["Mg", "2d", "1/3", "2/3", 0.1008], ["Mg", "2d", "1/3", "2/3", 0.4066], ["Mg", "2d", "1/3", "2/3", 0.7954], ["In", "1a", 0, 0, 0], ["In", "2c", 0, 0, 0.3056], ["Al", "1b", 0, 0, 0.5]], "relaxed_in": "r²SCAN", "starting_structure": "a calculated one from the Alexandria database"}, "values": {"unscreened_plasma_energy_of_free_electrons_eV": 7.92, "least_unscreened_plasma_energy_over_polarisations_eV": 7.23, "polarisation_of_plasmon_and_onset": "across c", "lowest_plasmon_eV": 11.53, "interband_onset_eV": null, "reflectance_percent": {"450 nm": 87, "550 nm": 86, "633 nm": 88, "650 nm": 88}, "permittivity_at_633_nm": {"ε1": -32, "ε2": 14}, "interband_ε2": {"0.5 eV": 92, "0.75 eV": 47, "1 eV": 60, "1.25 eV": 45, "1.5 eV": 28, "2 eV": 13, "3 eV": 4.6, "5 eV": 0.94}, "plasmonic_quality_−ε1/ε2_at_633_nm": 2.4, "colour_CIELAB": {"L*": 94, "a*": 0, "b*": -1, "C*": 1}, "sunlight_absorbed_by_an_opaque_piece_percent": 12, "daylight_through_a_10_nm_film_percent": 18, "width_of_hyperbolic_range_eV": 0.0, "absorption_of_a_small_sphere_in_water_um2_per_um3": {"400 to 700 nm": 5.2, "700 to 1350 nm": 1.2}, "mean_interband_ε2_from_800_to_2500_nm": 50}, "ground_state": {"method": "r²SCAN", "program": "dft", "energy_above_hull_meV_per_atom": 94, "magnetic_order": "none"}, "notes_on_the_results": {"notes": ["The free electrons' plasma energy is 7.92 eV (8.2 across c and 7.2 along c). The plasmon is given for light polarised across c, where the crystal conducts best. With the transitions between bands, the lowest plasmon lies at 11.53 eV, where that polarisation's ε₁ rises through zero and ε₂, with the free electrons' part, is 0.06.", "For light polarised across c, the ε₂ of the transitions between bands is already over 1 at 0.3 eV, the lowest energy that is looked at, so no onset is given. But it falls under 1 higher up. Counting only energies below 5 eV, it stays there longest from 4.46 eV, and that stretch lasts up to 17 eV, as far as is looked. A clear window, in which it stays under 1 just above the plasmon, is looked for only where the plasmon lies under 5 eV.", "At 633 nm, depending on the polarisation, it reflects 90% across c and 83% along c, a contrast of 6 points by the unrounded values.", "The absorption of a small sphere of it in water has no strong, clear peak between 0.5 and 5 eV, but rises to 137 μm² per μm³ by 5 eV. The sphere's plasmon needs ε₁ near −3.5 and a small ε₂."]}, "run_times": {"this_property": ["r²SCAN single point with independent-particle optics (10 atoms, 338 k-points, 118 bands, k·p interpolation between the k-points): 3.0 min on 4 vCPUs (AMD EPYC)."]}}